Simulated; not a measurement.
{"formula": "Cu2HgSiS4", "space_group": "I-42m", "property": "Seebeck coefficient against doping and temperature", "of": {"carriers": "electrons"}, "method": {"name": "Boltzmann equation at a constant relaxation time, on HSE06's bands with spin–orbit coupling, as our own script fitted them to its levels and r²SCAN's", "program": "The DFT code and BoltzTraP2 26.3.1", "known_error": "In our tests on 16 doped crystals with gaps under 1 eV in r²SCAN, it missed 66 measured coefficients by 20 μV/K in the median, and nine in ten by under 70."}, "notes": ["BoltzTraP2 interpolated the bands from 204 k-points that symmetry leaves distinct, and misses further points near the edges by about 2 meV.", "Each mass is that of one parabolic band with as many electrons and the same conductivity or Seebeck coefficient.", "The values without an axis are for grains of all orientations side by side.", "While one sign of carrier conducts, the coefficient depends on how the relaxation time changes with energy, and not on its length. The second set of values has scattering in proportion to the density of states, which in doped crystals missed measurements by more, nearly always falling short, and sometimes had the wrong sign.", "Doping only moves the Fermi level in the static crystal's bands, which is crude at 10²¹ per cm³. Phonon drag and polarons are left out, and whether the crystal can be so doped or so heated isn't calculated.", "The remaining notes are on the crystal's structure and ground state.", "r²SCAN puts Cu's and Ag's filled d levels too high, so such a compound's gap is typically 0.6 to 1.1 eV too narrow, and can close."], "caution": "Some of these results are doubtful; see the notes after them.", "structure": {"cell": {"a": 5.467, "c": 10.276}, "sites": [["Cu", "4d", 0, 0.5, 0.25], ["Hg", "2a", 0, 0, 0], ["Si", "2b", 0, 0, 0.5], ["S", "8i", 0.2167, 0.2167, 0.3692]], "relaxed_in": "r²SCAN", "starting_structure": "a calculated one from the Alexandria database"}, "values": {"net_doping_per_cm3": [1e+18, 1e+19, 1e+20, 1e+21], "seebeck_coefficient_microvolt_per_K": {"300 K": [-302, -128, -37, null], "600 K": [-396, -208, -82, null], "900 K": [-463, -272, -132, null]}, "seebeck_coefficient_with_scattering_by_density_of_states_microvolt_per_K": {"300 K": [-248, -86, -11, null], "600 K": [-336, -152, -22, null], "900 K": [-390, -198, -42, null]}, "seebeck_coefficient_by_axis_microvolt_per_K": {"a": {"300 K": [-303, -129, -38, null], "600 K": [-398, -210, -86, null], "900 K": [-468, -277, -139, null]}, "c": {"300 K": [-298, -124, -32, null], "600 K": [-389, -200, -67, null], "900 K": [-447, -255, -102, null]}}, "conductivity_over_relaxation_time_1e18_per_ohm_m_s": {"300 K": [0.12, 1.2, 9.1, null], "600 K": [0.11, 1.1, 8.8, null], "900 K": [0.1, 1.0, 8.4, null]}, "conductivity_over_relaxation_time_by_axis_1e18_per_ohm_m_s": {"a": {"300 K": [0.14, 1.3, 11, null], "600 K": [0.13, 1.2, 10, null], "900 K": [0.12, 1.2, 10, null]}, "c": {"300 K": [0.091, 0.85, 5.9, null], "600 K": [0.08, 0.76, 5.6, null], "900 K": [0.07, 0.67, 5.0, null]}}, "undoped_seebeck_coefficient_microvolt_per_K": {"900 K": -532}, "undoped_seebeck_coefficient_with_scattering_by_density_of_states_microvolt_per_K": {"900 K": -853}, "undoped_seebeck_coefficient_by_axis_microvolt_per_K": {"a": {"900 K": -569}, "c": {"900 K": -417}}, "undoped_conductivity_over_relaxation_time_1e18_per_ohm_m_s": {"900 K": 0.0005}, "undoped_conductivity_over_relaxation_time_by_axis_1e18_per_ohm_m_s": {"a": {"900 K": 0.00057}, "c": {"900 K": 0.00036}}, "undoped_carriers_of_each_sign_per_cm3": {"900 K": 4000000000000000.0}, "fermi_level_above_the_conduction_band_bottom_eV": {"300 K": [-0.02, 0.06, 0.29, null], "600 K": [-0.11, 0.03, 0.28, null], "900 K": [-0.22, -0.02, 0.25, null]}, "conductivity_mass_in_electron_masses": {"300 K": [0.23, 0.24, 0.31, null], "600 K": [0.25, 0.26, 0.32, null], "900 K": [0.28, 0.28, 0.34, null]}, "seebeck_mass_in_electron_masses": {"300 K": [0.22, 0.23, 0.26, null], "600 K": [0.23, 0.24, 0.31, null], "900 K": [0.26, 0.27, 0.37, null]}, "highest_power_factor_over_relaxation_time_1e10_W_per_m_K2_s": {"300 K": 4.7, "600 K": 15, "900 K": 29}, "doping_at_that_power_factor_per_cm3": {"300 K": 3e+20, "600 K": 4e+20, "900 K": 4e+20}, "seebeck_coefficient_at_that_power_factor_microvolt_per_K": {"300 K": -43, "600 K": -76, "900 K": -99}, "with_a_coefficient_of_at_least_100_microvolt_per_K": {"highest_power_factor_over_relaxation_time_1e10_W_per_m_K2_s": {"300 K": 1.9, "600 K": 5.5, "900 K": 29}, "doping_at_that_power_factor_per_cm3": {"300 K": 1e+19, "600 K": 6e+19, "900 K": 4e+20}, "seebeck_coefficient_at_that_power_factor_microvolt_per_K": {"300 K": -130, "600 K": -101, "900 K": -100}}, "gap_of_these_bands_eV": 1.56}, "ground_state": {"method": "r²SCAN", "program": "dft", "energy_above_hull_meV_per_atom": 0, "magnetic_order": "none"}, "notes_on_the_results": {"notes": ["The bands are r²SCAN's, corrected by a fit to HSE06's own levels at 51 k-points. Near the edges the fit misses a point that is left out of it by about 8 meV, on average.", "The bands have a gap of 1.56 eV, against a gap of 0.66 eV in r²SCAN with spin–orbit coupling.", "Within 0.3 eV of their bottom, the conduction bands have minima at Γ (one valley).", "The undoped values hang on the gap, and the coefficient above all on the assumption that electrons and holes have the same relaxation time. At 900 K they hold only for a perfect crystal, since a real one's defects can outnumber so few carriers. At 900 K the coefficient can be tens of μV/K off, since the sums count no state over 18 kT from the Fermi level. At 300 and 600 K the gap is too wide for the sums to give them.", "A null Seebeck coefficient at one doping is where the Fermi level would lie over 0.5 eV beyond the gap, which wasn't calculated.", "The highest power factor is sought among the dopings of 10¹⁷ to 10²¹ per cm³ that give the coefficient the carriers' own sign, and leave the Fermi level within 0.5 eV of the gap. At 300, 600 and 900 K it is still rising at one of those limits. At 300, 600 and 900 K its coefficient is under 100 μV/K in size, so the carriers' own conduction of heat would leave a poor thermoelectric."]}, "run_times": {"this_property": ["r²SCAN+SOC single point with band energies, 3 runs (8 atoms, 147 k-points): from 13 s (bands at 30 k-points) to 24 s (bands at 109 k-points) on 16 vCPUs (AMD EPYC), summing to 59 s.", "r²SCAN+SOC single point with band energies, 3 runs (8 atoms, 147 k-points): from 19 s (bands at 3 k-points) to 23 s (bands at 8 k-points) on 4 vCPUs (AMD EPYC), summing to 63 s.", "Gaussian-process model of a hybrid's correction to the bands, 3 runs: 2 s each on 4 vCPUs (AMD EPYC), summing to 6 s.", "HSE06+SOC single point with band energies, 2 runs (8 atoms, 3×3×3 k-mesh, light settings): 70 s (bands at 20 k-points) and 97 s (bands at 25 k-points) on 16 vCPUs (AMD EPYC).", "BoltzTraP2, band interpolation and Boltzmann transport (8 atoms, 10 bands, 204 irreducible k-points): 12 s on 4 vCPUs (AMD EPYC).", "BoltzTraP2, band interpolation and search for valleys (8 atoms, 10 bands, 204 irreducible k-points): 13 s on 4 vCPUs (AMD EPYC).", "Together these used 67 vCPU-minutes."]}}